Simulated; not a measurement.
{"formula": "Sc12Co6Bi", "space_group": "Im-3", "property": "orbital make-up of the electronic states", "method": {"name": "r²SCAN, with Löwdin's projections of the states", "program": "our DFT code", "known_error": "In our tests on 61 crystals, our DFT code and VASP agreed within 0.05 eV on a centre and 1 point on a share nine times in ten, but another choice of orbitals often changes a share by 10 to 60% of itself, and typically moves a centre by 0.1 eV, or by 0.3 for an early metal's d and 0.7 for a metal's p."}, "notes": ["Our DFT code projects the states on free atoms' orbitals, made orthogonal by Löwdin's method, and our own script averages over energy, so counts and shares are approximate.", "A shell's centre is the mean energy of the middle 80% of its filled states, over all its element's atoms, and its marks are the means around their 10% and 90% points. Its count includes its share of the bonds, so a formally empty shell has one too.", "Energies are from the Fermi level, and states are counted down to −12 eV, or −17 for Sc 3d, Bi 6s and Bi 6p. A shell may have gaps between its marks, so its centre is a mean and needn't be a level. Weight in a distant band can pull a mark far out, and the centre too.", "Densities of states are of both spins, and are converged to about 5%, except beside narrow peaks and in dips. Those at the Fermi level are averaged over about 0.1 eV, so beside a steep edge they take in its tail.", "The rest of the states lies in shells that aren't named, such as most elements' outer s, or in no orbital, as between the atoms. Most metals' empty p shells aren't projected on, so their neighbours' counts and shares take in part of that weight.", "The d shell of Sc is wide enough to take in part of the neighbours' states, so its weight in the filled states and at the Fermi level can be too high.", "These states are calculated without spin–orbit coupling, which would split Bi 6p.", "The remaining notes are on the crystal's structure and ground state.", "r²SCAN puts the magnetic metals Cr, Fe and Co too low in energy beside many of their compounds, so one that has been made can seem unstable, most of all where that element is among its competing phases."], "caution": "The crystal's structure or ground state is in some doubt; see the notes after the results.", "structure": {"cell": {"a": 9.005}, "sites": [["Sc", "24g", 0, 0.2023, 0.3006], ["Co", "12e", 0.1176, 0, 0.5], ["Bi", "2a", 0, 0, 0]], "relaxed_in": "r²SCAN", "starting_structure": "a calculated one from the Alexandria database"}, "values": {"filled_shells": {"Sc 3d": {"electrons_per_atom": 1.9, "centre_eV": -1.59, "lower_mark_eV": -3.3, "upper_mark_eV": -0.4}, "Co 3d": {"electrons_per_atom": 8.0, "centre_eV": -1.9, "lower_mark_eV": -2.9, "upper_mark_eV": -0.9}, "Bi 6s": {"electrons_per_atom": 1.7, "centre_eV": -11.7, "lower_mark_eV": -11.7, "upper_mark_eV": -9.8}, "Bi 6p": {"electrons_per_atom": 4.1, "centre_eV": -3.29, "lower_mark_eV": -4.5, "upper_mark_eV": -1.4}}, "states_at_the_fermi_level_per_eV_per_atom": 0.38, "mean_states_per_eV_per_atom_in_ranges_from_the_fermi_level": {"−1.5 to 0 eV": 1.08, "−0.3 to 0 eV": 0.25, "0 to 0.3 eV": 0.59, "0 to 1.5 eV": 1.12}, "shares_at_the_fermi_level_percent": {"Sc 3d": 51, "Co 3d": 25, "Bi 6p": 1, "the rest": 23}, "states_at_the_fermi_level_per_eV_per_atom_of_its_element": {"Sc 3d": 0.31, "Co 3d": 0.31, "Bi 6s": 0.008, "Bi 6p": 0.09}}, "ground_state": {"method": "r²SCAN", "program": "our DFT code", "energy_above_hull_meV_per_atom": 38, "magnetic_order": "none", "kind_of_order_is_decided_in_this_method": false}, "notes_on_the_results": {"notes": ["Within 1.5 eV of the Fermi level the density of states, per eV and atom and averaged over about 0.1 eV, is highest (2.05) at the lower end of that range. Within 1.5 eV of the Fermi level it is lowest (0.19) at −0.15 eV.", "The remaining notes are on the crystal's structure and ground state.", "The magnetic order is undecided, since the lowest states are too close to rank with confidence."]}, "run_times": {"this_property": ["Our DFT code, r²SCAN single point with density of states (19 atoms, 6×6×6 k-mesh, 11×11×11 k-mesh for the density of states): 24 s on 16 vCPUs (AMD EPYC)."]}}